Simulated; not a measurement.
{"formula": "Nd5As4O12Cl3", "space_group": "P2/c", "property": "orbital make-up of the electronic states", "method": {"name": "r²SCAN, with Löwdin's projections of the states", "program": "our DFT code", "known_error": "In our tests on 61 crystals, our DFT code and VASP agreed within 0.05 eV on a centre and 1 point on a share nine times in ten, but another choice of orbitals often changes a share by 10 to 60% of itself, and typically moves a centre by 0.1 eV, or by 0.3 for an early metal's d and 0.7 for a metal's p."}, "notes": ["Our DFT code projects the states on free atoms' orbitals, made orthogonal by Löwdin's method, and our own script averages over energy, so counts and shares are approximate.", "A shell's centre is the mean energy of the middle 80% of its filled states, over all its element's atoms, and its marks are the means around their 10% and 90% points. Its count includes its share of the bonds, so a formally empty shell has one too.", "What a shell has below the lowest energy that is counted, as in the 2s bands of N, O and F, is left out, so its count can be short.", "Energies are from the valence-band top, and states are counted down to −12 eV, or −17 for As 4s. A shell may have gaps between its marks, so its centre is a mean and needn't be a level. Weight in a distant band can pull a mark far out, and the centre too.", "The shares of the highest filled and the lowest empty state are means over any states that are degenerate with them. Those within 0.3 eV can differ, since a flatter band nearby can outweigh that state.", "The rest of the states lies in shells that aren't named, such as most elements' outer s, or in no orbital, as between the atoms. Most metals' empty p shells aren't projected on, so their neighbours' counts and shares take in part of that weight.", "The d shell of Nd is wide enough to take in part of the neighbours' states, so its weight in the filled states can be too high.", "The remaining notes are on the crystal's structure and ground state.", "Nd is calculated as trivalent, with its 4f electrons held in the core, so their moment and levels are left out. Its PAW file is pslibrary's, regenerated with an added f projector that was set by agreement with VASP.", "The gap in r²SCAN is usually too narrow, but the 4f levels that are left out, above all Pr's and Tb's, can really lie inside a wide gap, and make the real one narrower still."], "values": {"filled_shells": {"Nd 5d": {"electrons_per_atom": 1.2, "centre_eV": -3.25, "lower_mark_eV": -5.4, "upper_mark_eV": -1.3}, "As 4s": {"electrons_per_atom": 1.3, "centre_eV": -6.9, "lower_mark_eV": -9.1, "upper_mark_eV": -0.4}, "As 4p": {"electrons_per_atom": 1.7, "centre_eV": -3.74, "lower_mark_eV": -5.2, "upper_mark_eV": -0.4}, "O 2p": {"electrons_per_atom": 4.9, "centre_eV": -2.84, "lower_mark_eV": -5.6, "upper_mark_eV": -1.1}, "Cl 3p": {"electrons_per_atom": 5.5, "centre_eV": -2.15, "lower_mark_eV": -3.7, "upper_mark_eV": -1.0}}, "shares_within_0.3_eV_of_the_valence_band_top_percent": {"O 2p": 47, "As 4p": 18, "As 4s": 15, "Cl 3p": 15, "Nd 5d": 3, "the rest": 2}, "shares_within_0.3_eV_of_the_conduction_band_bottom_percent": {"Nd 5d": 52, "As 4p": 27, "O 2p": 5, "As 4s": 3, "Cl 3p": 1, "the rest": 12}, "shares_of_the_highest_filled_state_percent": {"O 2p": 36, "Cl 3p": 30, "As 4s": 16, "As 4p": 16, "Nd 5d": 1, "the rest": 2}, "shares_of_the_lowest_empty_state_percent": {"Nd 5d": 60, "As 4p": 17, "As 4s": 6, "O 2p": 5, "the rest": 12}}, "structure": {"cell": {"a": 10.289, "b": 5.442, "c": 16.91, "beta": 123.94}, "sites": [["Nd", "2e", 0, 0.2093, 0.25], ["Nd", "4g", 0.0043, 0.263, 0.5852], ["Nd", "4g", 0.3419, 0.2443, 0.5336], ["As", "4g", 0.2564, 0.263, 0.1494], ["As", "4g", 0.2706, 0.2383, 0.8618], ["O", "4g", 0.0908, 0.3207, 0.1527], ["O", "4g", 0.1382, 0.1563, 0.7431], ["O", "4g", 0.1746, 0.0131, 0.0641], ["O", "4g", 0.1809, 0.4917, 0.8792], ["O", "4g", 0.1862, 0.4992, 0.0558], ["O", "4g", 0.1914, 0.0144, 0.9031], ["Cl", "2f", 0.5, 0.7546, 0.25], ["Cl", "4g", 0.4946, 0.2544, 0.4181]], "relaxed_in": "r²SCAN", "starting_structure": "a calculated one from the Materials Project"}, "ground_state": {"method": "r²SCAN", "program": "our DFT code", "energy_above_hull_meV_per_atom": 0, "magnetic_order_without_4f_moments": "none"}, "run_times": {"this_property": ["Our DFT code, r²SCAN single point with density of states (48 atoms, 45 k-points, 240-point k-mesh for the density of states): 4.0 min on 16 vCPUs (AMD EPYC)."]}}